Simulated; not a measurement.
{"formula": "Cr3Ni12Zn", "space_group": "P4/mmm", "property": "electric field gradients and quadrupole couplings", "method": {"name": "r²SCAN", "program": "our DFT code", "known_error": "In our tests on 74 crystals, none a known magnet or with a U, 83 quadrupole couplings lay typically 10% from the measured ones, but small ones can be far off, and in four salts with nearly degenerate d orbitals Fe's Mössbauer splittings were mostly 1.6 to 3 times too large."}, "notes": ["The gradients are for atoms at rest. Vzz is the tensor's principal value of largest size. A coupling is the size of eQVzz/h, for the isotope's tabulated quadrupole moment Q (Stone, IAEA, INDC(NDS)-0833, 2021). A site's number counts its element's sites in the structure's order.", "The gradients are those of the magnetic state, whose order, uneven filling of the orbitals or slight distortion can give a site a gradient or an asymmetry that the structure's symmetry forbids. Where it makes a site's atoms differ, the largest is given. An NQR line leaves out the hyperfine field of that order, which would split it.", "The remaining notes are on the crystal's structure and ground state.", "r²SCAN puts the magnetic metals Cr, Fe and Co too low in energy beside many of their compounds, so one that has been made can seem unstable, most of all where that element is among its competing phases.", "r²SCAN can give a metal moments that are too large, or that the real one lacks, and can choose the wrong order."], "caution": "Some of these results are doubtful; see the notes after them.", "structure": {"cell": {"a": 3.526, "c": 14.116}, "sites": [["Cr", "1a", 0, 0, 0], ["Cr", "2g", 0, 0, 0.2504], ["Ni", "1c", 0.5, 0.5, 0], ["Ni", "1d", 0.5, 0.5, 0.5], ["Ni", "2h", 0.5, 0.5, 0.2506], ["Ni", "4i", 0, 0.5, 0.1257], ["Ni", "4i", 0, 0.5, 0.3746], ["Zn", "1b", 0, 0, 0.5]], "relaxed_in": "r²SCAN", "starting_structure": "a calculated one from the Alexandria database"}, "values": {"sites": {"Cr1": {"Vzz_1e21_V_per_m2": 0.04, "asymmetry": 0.0, "isotope": "53Cr", "quadrupole_coupling_size_MHz": 0.146, "highest_NQR_line_MHz": 0.073}, "Cr2": {"Vzz_1e21_V_per_m2": 0.34, "asymmetry": 0.0, "isotope": "53Cr", "quadrupole_coupling_size_MHz": 1.24, "highest_NQR_line_MHz": 0.621}, "Ni1": {"Vzz_1e21_V_per_m2": -2.26, "asymmetry": 0.0, "isotope": "61Ni", "quadrupole_coupling_size_MHz": 8.85, "highest_NQR_line_MHz": 4.43}, "Ni2": {"Vzz_1e21_V_per_m2": 1.81, "asymmetry": 0.0, "isotope": "61Ni", "quadrupole_coupling_size_MHz": 7.07, "highest_NQR_line_MHz": 3.54}, "Ni3": {"Vzz_1e21_V_per_m2": -2.97, "asymmetry": 0.0, "isotope": "61Ni", "quadrupole_coupling_size_MHz": 11.6, "highest_NQR_line_MHz": 5.82}, "Ni4": {"Vzz_1e21_V_per_m2": -2.31, "asymmetry": 0.1, "isotope": "61Ni", "quadrupole_coupling_size_MHz": 9.06, "highest_NQR_line_MHz": 4.54}, "Ni5": {"Vzz_1e21_V_per_m2": -1.32, "asymmetry": 0.26, "isotope": "61Ni", "quadrupole_coupling_size_MHz": 5.17, "highest_NQR_line_MHz": 2.61}, "Zn": {"Vzz_1e21_V_per_m2": 0.33, "asymmetry": 0.0, "Vzz_axis": "along c", "isotope": "67Zn", "quadrupole_coupling_size_MHz": 0.97, "highest_NQR_line_MHz": 0.291}}}, "ground_state": {"method": "r²SCAN", "program": "our DFT code", "energy_above_hull_meV_per_atom": 15, "magnetic_order": "ferrimagnetic"}, "notes_on_the_results": {"notes": ["The gradient at Ni1, Ni2, Ni3, Ni4 and Ni5 is less sure than the known error says. In our repeats of gradients over 0.3 × 10²¹ V/m² that passed our other checks, our DFT code's and VASP's sizes differed by over a quarter at 17 of 48 sites of Ni and 12 of 44 of Ir, against 4% of all others.", "At Cr1, Cr2, Ni1, Ni2, Ni3, Ni4 and Ni5, a coarser mesh of k-points may change the gradient by up to a quarter, or by 0.04 × 10²¹ V/m² where it is small."]}, "run_times": {"this_property": ["Our DFT code, r²SCAN single point with electric field gradients, 2 runs (16 atoms, spin-polarised): 60 s (1,014 k-points) and 69 s (512 k-points) on 16 vCPUs (AMD EPYC)."]}}